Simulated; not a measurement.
{"step": "Al(acac)(CH3)* → Al(acac)* + CH3*", "abbreviations": {"acac": "acetylacetonate, C5H7O2"}, "face": "Rh(100)", "about": "Part of a network of reactions for the thermal atomic layer deposition of Rh on itself. The slab was cut from the crystal at rev-vdW-DF2's lattice (a = 3.811 Å), and is 7.6 Å thick, with its lowest 60% of atoms held. In rev-vdW-DF2 its surface energy is 14% above that of the lowest face that was tried, (111). In rev-vdW-DF2's tests of this slab with Cl, CO and an adatom, a finer k-mesh than the energies' moved an energy of adsorption by up to 0.01 eV (0.6%), a wider cell (where the site was the same) by 0.007 eV (0.4%), and more held layers by 0.02 eV (1.1%), where the percentages are of those energies' mean size.", "method": "Plane-wave PAW DFT in our DFT code. rev-vdW-DF2 made the structures and vibrations, from starts that learned potentials proposed, and r²SCAN+rVV10, optB88-vdW and RPBE are single points on those structures. optB88-vdW is close kin to rev-vdW-DF2, so their agreement shows little, and RPBE has no dispersion, so it binds large fragments too weakly. A star marks what is adsorbed. Each fragment is alone in its cell on a clean face, where a film that grows is crowded and rough. Energies are electronic, with no zero-point energy unless they say so. The slab is Rh80, with its lowest 48 atoms held, in a cell of 1.16 nm² by 25 Å, with a dipole correction. Its k-mesh is 2×2 shifted for structures and 3×3 for energies, which are extrapolated from a Gaussian smearing of 0.2 eV. Each energy had a search for lower electronic states. rev-vdW-DF2's also tested for a magnet, and the other methods have spin only where it found one. Wavenumbers are with the slab held still, so by the reduced mass the stretch of a bond to one of its atoms is too low, by up to about half where that atom is much the lighter. Reactants and products are each at their lowest found, and apart, from runs that aren't among those timed here. Atoms count as bonded within 1.22 times the sum of their covalent radii plus 0.1 Å, and hollows of different stacking aren't told apart.", "search": "The learned potential PET-MAD began 18 scans and 40 guesses with the bonds half made, and refined the lowest, which it also tried at 24 other places. Another learned potential climbed from 32 copies of the lowest tops. DFT tried 3 of the lowest paths, and a lower one may exist. Moves between sites and conformers are taken to be faster than the step. One calculator jumped between all these structures, which is the likely cause of any warning on its trajectory's energy.", "known_errors": ["Against 15 barriers of small molecules on Ru, Rh, Ir and NiAl, derived from measurements (three are those of functionals that match molecular beams, one of them RPBE), the mean absolute error was 0.41 eV (46% of the mean size) in rev-vdW-DF2, 0.50 (55%) in r²SCAN+rVV10, 0.35 (39%) in optB88-vdW and 0.16 (18%) in RPBE. On average rev-vdW-DF2 put the 7 from the gas 0.56 eV (77%) too low, the 5 splittings on the surface 0.29 eV (31%) too low and the 3 recombinations 0.28 eV (22%) too high. In rev-vdW-DF2, 29 differences between them of over 0.2 eV (0.87 on average) were 58% off, and 86% had the right sign. So rev-vdW-DF2 missed our pass mark (0.2 eV and 25%, with differences under 50% off and 85% right in sign). RPBE met it. Trends between faces are barely tested. No measured case had a halogen, a precursor or a large ligand, or was on Mo or a silicide.", "In all 26 whole reactions that were checked against tabulated enthalpies (of metal halides, carbonyls and RuO₄), all four methods put the way from the gaseous precursor to the film too far uphill, by a mean 1.6 to 1.9 eV a molecule (47% to 57% of the mean size). Their spread doesn't show this error, and how it's shared among the steps is unknown.", "A random 162 steps were searched again on PET-MAD alone, about three times as hard and from another seed. In rev-vdW-DF2 its top was over 0.1 eV lower (about 14% of a typical barrier) in 24, and that much higher in 11. Only 10 of the lower ones were converged saddles that lead to the products, and those were at most 0.5 eV lower.", "As a test of the program alone, VASP made r²SCAN+rVV10 single points on the same structures for 1099 steps of smaller fragments without spin. Its barriers differed from our DFT code's by a mean 0.004 eV (0.6% of their mean size), and by at most 0.03."], "outcome": "The top is a saddle that was converged on DFT's forces, with a negative curvature along its mode. DFT relaxations from its two sides gave the structures before and after it. Those could stop at 0.05 eV/Å, so either may be a shelf and no true minimum.", "top_above_the_reactants_eV": {"rev-vdW-DF2": 0.72, "r²SCAN+rVV10": 0.7, "optB88-vdW": 0.84, "RPBE": 0.9, "range": "0.20 eV, 25% of their mean size (0.14 eV without RPBE)"}, "reaction_energy_eV": {"rev-vdW-DF2": 0.27, "r²SCAN+rVV10": 0.19, "optB88-vdW": 0.4, "RPBE": 0.49, "range": "0.30 eV, 89% of their mean size (0.21 eV without RPBE)", "signs": "agree"}, "rates": {"about": "By transition-state theory, at kT/h over the highest in free energy of the top and the two sides, with no tunnelling, diffusion or count of equivalent paths. Where two fragments meet, a constant is per site, and is to be multiplied by both coverages. The adsorbate's atoms vibrate harmonically on a rigid slab, with imaginary modes and those under 50 cm⁻¹ raised to that, which understates the entropy of what is loosely bound.", "°C": [200, 300, 400], "forward": {"rev-vdW-DF2_zero_point_change_to_the_top_eV": -0.08, "rev-vdW-DF2_prefactor_over_the_top_at_300_°C_per_s": "8.5e+11", "log10_rate_constant_per_s": {"rev-vdW-DF2": [5.1, 6.3, 7.2], "r²SCAN+rVV10": [5.4, 6.5, 7.3], "optB88-vdW": [3.8, 5.3, 6.3], "RPBE": [3.2, 4.7, 5.8], "range": [2.2, 1.8, 1.5], "range_without_RPBE": [1.6, 1.2, 1.0]}}, "backward": {"rev-vdW-DF2_zero_point_change_to_the_top_eV": -0.01, "rev-vdW-DF2_prefactor_over_the_top_at_300_°C_per_s": "2.4e+12", "log10_rate_constant_per_s": {"rev-vdW-DF2": [7.7, 8.6, 9.1], "r²SCAN+rVV10": [7.1, 8.0, 8.7], "optB88-vdW": [7.9, 8.7, 9.2], "RPBE": [8.2, 8.9, 9.4], "range": [1.1, 0.9, 0.7], "range_without_RPBE": [0.8, 0.7, 0.5]}}}, "in_rev-vdW-DF2": {"apart": {"Al(acac)(CH3)*": "Al to 2 Rh; C to 1 Rh (×2); O to 1 Rh (×2); C to 2 Rh", "Al(acac)*": "Al to 4 Rh; C to 1 Rh (×2); O to 1 Rh; C to 2 Rh", "CH3*": "C to 2 Rh; H to 1 Rh"}, "along_the_path": {"before": {"eV_against_the_top_on_the_structures_mesh": -0.25, "parting_Al1–C2_Å": 2.15, "bonded": "Al to 4 Rh; C to 1 Rh (×3); C to 2 Rh; O to 1 Rh"}, "top": {"eV_against_the_top_on_the_structures_mesh": 0.0, "parting_Al1–C2_Å": 2.77, "bonded": "Al to 4 Rh; C to 1 Rh (×3); C to 2 Rh; O to 1 Rh"}, "after": {"eV_against_the_top_on_the_structures_mesh": -0.05, "parting_Al1–C2_Å": 3.14, "bonded": "Al to 4 Rh; C to 2 Rh (×2); H to 1 Rh; C to 1 Rh (×2); O to 1 Rh"}}, "at_the_top": {"bonds_to_the_slab_Å": {"Al1–Rh(s)": [2.44, 2.53, 2.55, 2.63], "C2–Rh(s)": [2.12], "C10–Rh(s)": [2.23], "C12–Rh(s)": [2.24, 2.33], "C14–Rh(s)": [2.24], "O19–Rh(s)": [2.1]}, "own_bonds_Å": {"Al1–C10": 2.45, "C6–C10": 1.5, "Al1–O11": 1.79, "C10–O11": 1.36, "C10–C12": 1.48, "C12–C14": 1.49, "C14–C15": 1.52, "Al1–O19": 1.93, "C14–O19": 1.4}, "bader_charge_e": 0.55, "bader_charges_e": {"Al1": 2.18, "C2": -0.23, "C6": 0.02, "C10": 0.53, "O11": -1.26, "C12": -0.18, "C14": 0.44, "C15": 0.02, "O19": -1.16}, "work_function_eV": {"clean": 5.37, "with_it": 4.6}, "d_band_centre_of_the_bonded_atoms_when_clean_eV": -1.69, "largest_move_of_a_slab_atom_Å": 0.22, "wavenumbers_cm-1": "129i 97 103 115 121 148 167 181 189 211 224 230 243 274 305 350 380 391 424 441 472 561 622 654 695 706 772 802 904 923 976 981 986 1041 1135 1155 1198 1214 1279 1308 1336 1339 1373 1394 1410 1417 1418 2538 2668 2889 2897 2901 2966 2984 2984 2991 3022", "structure_Å": "Al1 0.00 0.00 1.70; C2 -2.35 -1.41 2.11; H3 -3.48 -1.43 1.99; H4 -2.20 -0.61 2.86; H5 -2.08 -2.39 2.55; C6 1.79 3.14 2.94; H7 0.92 3.78 2.76; H8 1.92 3.07 4.03; H9 2.69 3.61 2.50; C10 1.56 1.76 2.40; O11 0.50 1.14 2.99; C12 2.70 0.99 1.86; H13 3.67 1.53 2.06; C14 2.80 -0.49 1.99; C15 3.73 -1.03 3.06; H16 3.82 -2.13 2.99; H17 4.72 -0.58 2.99; H18 3.30 -0.79 4.06; O19 1.55 -1.10 2.05; Rh(s) 1.27 -1.35 -0.02; Rh(s) 1.33 1.57 0.19; Rh(s) -1.46 -1.25 0.20; Rh(s) -1.39 1.47 0.02; Rh(s) 4.05 1.51 0.04; Rh(s) 3.88 -1.18 0.15"}}, "run_times": ["a search for a fragment's poses with the learned potential PET-MAD (99 atoms): 834 s on 16 vCPUs (Intel Xeon).", "a search for a step's saddles with the learned potential PET-MAD (99 atoms): 1,513 s on 16 vCPUs (Intel Xeon).", "rev-vdW-DF2 search for a saddle and its ends in our DFT code, with the learned potential PET-MAD choosing the steps, 2 runs (99 atoms): 379 to 3,187 s each on 16 vCPUs (AMD EPYC, Intel Xeon).", "rev-vdW-DF2 relaxation of a slab in our DFT code (80 atoms): 67 s on 16 vCPUs (Intel Xeon).", "rev-vdW-DF2 single point on a slab in our DFT code, with a search for lower electronic states, 3 runs (80 to 99 atoms): 36 to 509 s each on 16 vCPUs (AMD EPYC).", "r²SCAN+rVV10 single point on a slab in our DFT code, with a search for lower electronic states, 2 runs (80 to 99 atoms): 157 to 309 s each on 16 vCPUs (AMD EPYC, Intel Xeon).", "optB88-vdW single point on a slab in our DFT code, with a search for lower electronic states, 2 runs (80 to 99 atoms): 72 to 129 s each on 16 vCPUs (AMD EPYC, Intel Xeon).", "RPBE single point on a slab in our DFT code, with a search for lower electronic states, 2 runs (80 to 99 atoms): 71 to 153 s each on 16 vCPUs (AMD EPYC, Intel Xeon).", "searches for saddles and their ends with a learned potential, and not DFT (99 atoms): 21 s on one shared H100.", "rev-vdW-DF2 force constants of an adsorbate by finite differences in our DFT code, 4 runs (99 atoms): 693 to 2,512 s each on 16 vCPUs (AMD EPYC, Intel Xeon)."]}